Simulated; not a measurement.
{"title": "H₂O(g) → OH* + H*, at an atom of a step's edge and a top atom bonded to it (bare C and bare Si) on otherwise H-covered 4H-SiC(0001) with bilayer steps", "sort": "dissociative adsorption", "process": "epitaxy on 4H-SiC from the vapour, or its doping, pretreatment or contamination", "equation": "H₂O(g) → OH* + H*", "surface": "H-covered 4H-SiC(0001) with bilayer steps: the face that ends in Si, with a strip of the top bilayer, four zigzag chains wide, that runs along ⟨11-20⟩ and repeats every eight. The slab is two atomic layers thinner between the strips. The site is at the edge that ends in atoms with one dangling bond each. At the other edge, a top atom of Si is bonded to the lower terrace, and one of C bears two H. The terraces are far narrower than an off-axis wafer's, and only one of the polytype's two sorts of bilayer is on top. Each dangling bond bears H, except at the reacting site. The site is an atom of a step's edge and a top atom bonded to it (C and Si), which are bare. What it costs to uncover a site isn't counted. In the equation, * marks a group on the surface.", "molecules": ["water"], "series": [{"series": "dissociative adsorption, as the site changes (reaction: H₂O(g) → OH* + H*; crystal: 4H-SiC; face: (0001) with bilayer steps; cover of the other sites: H)", "what_changes": "the site", "here": "at an atom of a step's edge and a top atom bonded to it (bare C and bare Si)"}, {"series": "dissociative adsorption, as the reaction changes (crystal: 4H-SiC; face: (0001) with bilayer steps; cover of the other sites: H; at an atom of a step's edge and a top atom bonded to it (bare C and bare Si))", "what_changes": "the reaction", "here": "H₂O(g) → OH* + H*"}, {"series": "dissociative adsorption, as the face changes (reaction: H₂O(g) → OH* + H*; crystal: 4H-SiC; cover of the other sites: H; site: an atom of a step's edge and a top atom bonded to it)", "what_changes": "the face", "here": "(0001) with bilayer steps, at an atom of a step's edge and a top atom bonded to it (bare C and bare Si)"}], "method": {"slab": "The slab has 6 atomic layers, and was built at the bulk's r²SCAN+rVV10 lattice constants. Its lowest two layers are held, as is the underside's ending of H. The top's reconstruction and cover were chosen, and weren't tested against others. For this record DFT relaxed all but the 96 held atoms of the slab's 222 (Si₈₀C₈₀H₆₂), in a periodic cell of 12.30 by 21.30 Å at 90° (2.62 nm²) that is 22.5 Å high.", "dft": "Plane-wave PAW DFT in our DFT code, with a cutoff of 540 eV (around which the plane waves fade out), the single k-point (0.25, 0.25), Gaussian smearing of 0.02 eV and a dipole correction. Each gas is one molecule in a box, at the same cutoff. Structures were converged on r²SCAN+rVV10's own forces, to 0.03 eV/Å unless a doubt says otherwise, by our optimiser, in which a learned potential only chooses the next point. Each energy is then a single point with a search for lower electronic states, magnetic ones included. The values in HSE06-D3(BJ), rev-vdW-DF2, RPBE and ωB97M-V are such single points on r²SCAN+rVV10's structures, and not those methods' own minima or saddles. RPBE has no dispersion term, so can put a state that dispersion binds, as it does a large adsorbed molecule, far too high.", "search": "Paths were searched with the potential PET-MAD (PET-MAD-S 1.6, learned from r²SCAN without spin), with D3(BJ) added. From 2 choices of reacting atoms it relaxed 99 poses with the bonds half made, tried to climb from 13 of them to saddles, and drove the bonds from 10 other starts, and found 10 paths, repeats included. The choices were of these sorts: OH goes to the C atom and H to the Si atom; OH goes to the Si atom and H to the C atom. 2 of the lowest paths were then tried in DFT. The record gives one that runs downhill from the gas if there is one, and otherwise the lowest, preferring those without side reactions. Each saddle has a negative curvature in DFT, and was followed down on both sides. A lower path, or another reaction altogether, may exist. Any barrier between the gas and the path's start wasn't searched for in DFT.", "zero_point_terms": "They are harmonic, from the vibrations of 13 atoms at and around the reacting bonds, with all the others held. Each is for r²SCAN+rVV10's own states, and needn't suit a method whose value is between others.", "warnings": "The optimiser's points go through the program's interface for dynamics, which can warn of a trajectory's energy whenever the search jumps to an unrelated structure. A real change of electronic state at a given structure shows against its single point, and is then listed as a doubt."}, "known_errors": ["This sort of step missed our check against measurements. Against 3 measured activation energies of hydrides' and HCl's sticking on Si(001) and Ge(001), with zero-point terms added and the lowest of our mechanisms for each, r²SCAN+rVV10 was off by 0.33 eV on average (98% of their mean size), and too low in each. On the same structures the error was 0.26 eV (77%) in HSE06-D3(BJ), 0.21 eV (62%) in rev-vdW-DF2, 0.19 eV (57%) in RPBE. An apparent activation energy of sticking is only a rough measure of the saddle's energy from the gas.", "In 94 random steps of this kind, a second search with two to four times the tries found a path more than 0.1 eV lower, or one with no barrier, in 6, where barriers averaged 1.0 eV. Six slower ones hadn't ended, and neither search can find a mechanism that wasn't among its routes.", "On our structures, mostly of non-metals, VASP's single points repeated 133 of r²SCAN+rVV10's barriers to 0.008 eV on average (1% of their mean size), and 159 reaction energies to 0.012 eV (1%). A finer k-mesh moved such values by under 0.01 eV on average (under 1%), and by 0.17 eV at most.", "Energies are electronic ones, extrapolated to no smearing, with no zero-point, thermal or entropy terms and no spin–orbit coupling. They hold for this slab and coverage, and the slab's size wasn't varied for this case."], "reacting_bonds": {"site_and_mechanism": "OH goes to the Si atom and H to the C atom", "bonds_to_form": ["O223–Si15", "H224–C30"], "bonds_to_break": ["O223–H224"]}, "outcome": "One saddle was found on the path.", "values": [{"quantity": "barrier", "definition": "The energy of the saddle less that of the path's start.", "eV": {"r²SCAN+rVV10": 0.29, "HSE06-D3(BJ)": 0.3, "rev-vdW-DF2": 0.26, "RPBE": 0.26, "ωB97M-V": 0.37}, "agreement": "The slab's 4 methods with dispersion span 0.11 eV, or 38% of r²SCAN+rVV10's value.", "zero_point_term_to_add_eV": {"r²SCAN+rVV10": -0.11}}, {"quantity": "saddle's energy from the gas", "definition": "The energy of the saddle less that of the reactants apart. It's negative where the saddle lies below the gas's level.", "eV": {"r²SCAN+rVV10": -1.02, "HSE06-D3(BJ)": -0.99, "rev-vdW-DF2": -0.87, "RPBE": -0.42, "ωB97M-V": -0.96}, "agreement": "The slab's 4 methods with dispersion agree on the sign, and span 0.15 eV, or 15% of r²SCAN+rVV10's value. RPBE, without dispersion, has the same sign as r²SCAN+rVV10.", "zero_point_term_to_add_eV": {"r²SCAN+rVV10": 0.02}}, {"quantity": "reverse barrier", "definition": "The energy of the saddle less that of the path's end.", "eV": {"r²SCAN+rVV10": 3.01, "HSE06-D3(BJ)": 2.97, "rev-vdW-DF2": 2.89, "RPBE": 2.88, "ωB97M-V": 3.11}, "agreement": "The slab's 4 methods with dispersion span 0.22 eV, or 7% of r²SCAN+rVV10's value.", "zero_point_term_to_add_eV": {"r²SCAN+rVV10": -0.09}}, {"quantity": "adsorption energy", "definition": "The energy of the path's start less that of the reactants apart. It's negative where the gas binds. In that state Si15–O223 formed already, though none of the step's bonds has parted. Only places near the reacting sites were searched.", "eV": {"r²SCAN+rVV10": -1.31, "HSE06-D3(BJ)": -1.29, "rev-vdW-DF2": -1.12, "RPBE": -0.68, "ωB97M-V": -1.33}, "agreement": "The slab's 4 methods with dispersion agree on the sign, and span 0.21 eV, or 16% of r²SCAN+rVV10's value. RPBE, without dispersion, has the same sign as r²SCAN+rVV10.", "zero_point_term_to_add_eV": {"r²SCAN+rVV10": 0.13}}, {"quantity": "reaction energy", "definition": "The energy of the path's end less that of the reactants apart. It's negative where the step releases energy. The product is the minimum in which this path ends, and may not be the lowest.", "eV": {"r²SCAN+rVV10": -4.03, "HSE06-D3(BJ)": -3.96, "rev-vdW-DF2": -3.75, "RPBE": -3.31, "ωB97M-V": -4.07}, "agreement": "The slab's 4 methods with dispersion agree on the sign, and span 0.32 eV, or 8% of r²SCAN+rVV10's value. RPBE, without dispersion, has the same sign as r²SCAN+rVV10.", "zero_point_term_to_add_eV": {"r²SCAN+rVV10": 0.11}}], "rate_constants": {"about": "log₁₀ of rates in s⁻¹ over one saddle at one site, by harmonic transition-state theory. Each takes its method's energies, and r²SCAN+rVV10's quantum vibrations of the atoms that the zero-point terms cover, with those under 50 cm⁻¹ raised to that. The spread is that of the methods with dispersion. It isn't the whole error, since tunnelling, other paths, anharmonic motion and the other atoms' entropy are left out. None is given where a barrier is too low for the theory, or from a molecule that the method binds by under 3kT. They haven't been checked against measurements, and aren't rates of growth or etching.", "tables": [{"of": "From the gas over the saddle. It's for a free site and an ideal gas at 1 Torr, and holds while adsorbed molecules mostly desorb again. None is given where they would mostly fill the site.", "rates": [{"celsius": 1600, "log10_per_second": {"r²SCAN+rVV10": null, "HSE06-D3(BJ)": null, "rev-vdW-DF2": 4.6, "RPBE": 3.4, "ωB97M-V": null}}]}, {"of": "From the path's start over the saddle. The molecule can desorb instead, so this doesn't rank gases by how readily they react.", "rates": [{"celsius": 1100, "log10_per_second": {"r²SCAN+rVV10": 12.0, "HSE06-D3(BJ)": 12.0, "rev-vdW-DF2": 12.1, "RPBE": 12.1, "ωB97M-V": 11.7}, "spread_in_decades": 0.4}, {"celsius": 1350, "log10_per_second": {"r²SCAN+rVV10": 12.1, "HSE06-D3(BJ)": 12.1, "rev-vdW-DF2": 12.2, "RPBE": 12.2, "ωB97M-V": 11.9}, "spread_in_decades": 0.3}, {"celsius": 1600, "log10_per_second": {"r²SCAN+rVV10": 12.2, "HSE06-D3(BJ)": 12.2, "rev-vdW-DF2": 12.3, "RPBE": 12.3, "ωB97M-V": 12.0}, "spread_in_decades": 0.3}]}, {"of": "Backwards from the path's end over the saddle.", "rates": [{"celsius": 1100, "log10_per_second": {"r²SCAN+rVV10": 2.1, "HSE06-D3(BJ)": 2.3, "rev-vdW-DF2": 2.6, "RPBE": 2.6, "ωB97M-V": 1.8}, "spread_in_decades": 0.8}, {"celsius": 1350, "log10_per_second": {"r²SCAN+rVV10": 3.8, "HSE06-D3(BJ)": 3.9, "rev-vdW-DF2": 4.2, "RPBE": 4.2, "ωB97M-V": 3.5}, "spread_in_decades": 0.7}, {"celsius": 1600, "log10_per_second": {"r²SCAN+rVV10": 5.0, "HSE06-D3(BJ)": 5.2, "rev-vdW-DF2": 5.4, "RPBE": 5.4, "ωB97M-V": 4.8}, "spread_in_decades": 0.6}]}]}, "states": {"about": "All of these are r²SCAN+rVV10's, unless a key names another method. An atom's number is its place in the cell, and a bonded neighbour is any atom within about 1.3 times the sum of the covalent radii, which at a saddle can be a mere contact. Energies count from the surface before the step, with any arriving gas far away. An imaginary wavenumber is from DFT's curvature along a direction that the optimiser's model gave, so its size is a lower limit. Stiff vibrations are the harmonic ones above 1300 cm⁻¹, of the atoms around the reacting bonds alone. Bader's charges are left out where their basins were doubtful, and on a slab with covalent bonds between like atoms, where their signs can mislead. Löwdin's are on another scale, and are too positive by the electrons that their orbitals miss, as their mean shows. A slab's gap and edges are those of the whole thin slab at its k-points, surface states and underside included, so they aren't the material's own. Those points omit Γ, so they can overstate even the slab's gap, and serve only to compare states. Where a molecule has no bound empty level, its LUMO is a state of its box. The dipole is the whole cell's, and is positive where its positive end is on top.", "in_order": [{"state": "the surface before the step", "is": "a minimum", "stiff_vibrations_per_cm": [2165, 3040], "bonded_neighbours_Å": {"Si15": "C30 1.73, C31 1.83, C27 1.84", "C30": "Si15 1.73, Si14 1.83, Si46 1.84"}, "loewdin_charges_e": {"Si15": 1.16, "C30": -1.04, "mean of all atoms": 0.04}, "gap_eV": {"r²SCAN+rVV10": 2.05, "HSE06-D3(BJ)": 2.69}, "band_edges_from_the_vacuum_eV": {"r²SCAN+rVV10": {"highest_filled": -5.47, "lowest_empty": -3.43}, "HSE06-D3(BJ)": {"highest_filled": -5.84, "lowest_empty": -3.14}}, "dipole_e_Å": -2.35}, {"state": "the arriving gas", "is": "a molecule of H₂O", "lengths_Å": {"O223–H224": 0.96}, "stiff_vibrations_per_cm": [1642, 3812, 3915], "bonded_neighbours_Å": {"O223": "H224 0.96, H225 0.96", "H224": "O223 0.96"}, "loewdin_charges_e": {"O223": -0.73, "H224": 0.43, "mean of all atoms": 0.04}, "homo_lumo_gap_eV": {"r²SCAN+rVV10": 7.22, "HSE06-D3(BJ)": 7.97}}, {"state": "the path's start", "is": "a minimum", "energy_eV": -1.31, "lengths_Å": {"O223–Si15": 1.9, "H224–C30": 2.7, "O223–H224": 0.98}, "stiff_vibrations_per_cm": [1600, 1981, 3024, 3473, 3656], "bonded_neighbours_Å": {"Si15": "C30 1.75, C31 1.85, C27 1.87, O223 1.90", "C30": "Si15 1.75, Si14 1.81, Si46 1.82", "O223": "H225 0.97, H224 0.98, Si15 1.90", "H224": "O223 0.98"}, "loewdin_charges_e": {"Si15": 1.25, "C30": -1.11, "O223": -0.56, "H224": 0.45, "mean of all atoms": 0.04}, "gap_eV": {"r²SCAN+rVV10": 2.64, "HSE06-D3(BJ)": 3.23}, "dipole_e_Å": -1.88}, {"state": "the saddle", "is": "a saddle", "energy_eV": -1.02, "lengths_Å": {"O223–Si15": 1.83, "H224–C30": 1.7, "O223–H224": 1.13}, "angles_deg": {"H224–O223–Si15": 76, "O223–H224–C30": 126}, "imaginary_wavenumber_per_cm": 894, "stiff_vibrations_per_cm": [1399, 1872, 2086, 3024, 3728], "bonded_neighbours_Å": {"Si15": "C30 1.79, C31 1.84, C27 1.85, O223 1.83, H224 1.90", "C30": "Si15 1.79, Si14 1.83, Si46 1.84", "O223": "H225 0.97, H224 1.13, Si15 1.83", "H224": "O223 1.13, Si15 1.90"}, "loewdin_charges_e": {"Si15": 1.28, "C30": -1.11, "O223": -0.62, "H224": 0.38, "mean of all atoms": 0.04}, "gap_eV": {"r²SCAN+rVV10": 3.1, "HSE06-D3(BJ)": 3.7}, "dipole_e_Å": -2.08}, {"state": "the path's end", "is": "a minimum", "energy_eV": -4.03, "lengths_Å": {"O223–Si15": 1.65, "H224–C30": 1.1, "O223–H224": 3.04}, "stiff_vibrations_per_cm": [2150, 3016, 3017, 3852], "bonded_neighbours_Å": {"Si15": "O223 1.65, C31 1.86, C30 1.87, C27 1.88", "C30": "H224 1.10, Si15 1.87, Si14 1.87, Si46 1.88", "O223": "H225 0.96, Si15 1.65", "H224": "C30 1.10"}, "loewdin_charges_e": {"Si15": 1.36, "C30": -0.97, "O223": -0.75, "H224": 0.21, "mean of all atoms": 0.04}, "gap_eV": {"r²SCAN+rVV10": 3.36, "HSE06-D3(BJ)": 3.99}, "dipole_e_Å": -2.35}]}, "structures": {"about": "Positions in Å of the reacting groups and the atoms that hold them, with the vacuum along +z. The slab is periodic in its plane, so two bonded atoms may be printed a cell apart. The minima and saddles are r²SCAN+rVV10's.", "the path's start": "Si14 3.13 8.81 12.70; Si15 6.08 8.82 12.55; C27 6.16 7.00 12.12; C30 4.61 9.66 12.10; C31 7.68 9.63 12.13; Si46 4.61 9.76 10.29; O223 5.96 8.75 14.44; H224 5.01 8.91 14.66; H225 6.20 7.88 14.81", "the saddle": "Si14 3.11 8.78 12.70; Si15 6.12 8.78 12.56; C27 6.16 6.98 12.16; C30 4.61 9.65 12.12; C31 7.69 9.63 12.10; Si46 4.60 9.78 10.28; O223 5.87 9.32 14.30; H224 5.13 9.94 13.71; H225 5.36 8.72 14.87", "the path's end": "Si14 3.08 8.77 12.74; Si15 6.16 8.78 12.75; C27 6.15 7.00 12.12; C30 4.62 9.63 12.12; C31 7.68 9.63 12.12; Si46 4.61 9.74 10.24; O223 6.25 8.86 14.39; H224 4.63 10.64 12.54; H225 5.57 8.43 14.91"}, "run_times": ["relaxations with the learned potential PET-MAD and D3(BJ) (222 atoms): 56 s on 8 vCPUs (AMD EPYC).", "search for the step's paths with the learned potential PET-MAD and D3(BJ) (225 atoms): 5,621 s on 16 vCPUs (AMD EPYC).", "r²SCAN+rVV10 relaxation in our DFT code, with the learned potential PET-MAD choosing the steps, 4 runs (222 to 225 atoms): 85 to 296 s each on 16 vCPUs (AMD EPYC, Intel Xeon).", "r²SCAN+rVV10 single point in our DFT code, with a search for lower electronic states, 7 runs (222 to 225 atoms): 175 to 386 s each on 16 vCPUs (AMD EPYC, AMD EPYC 9755, Intel Xeon).", "r²SCAN+rVV10 relaxation of a molecule in our DFT code, with the learned potential PET-MAD choosing the steps (3 atoms): 17 s on 8 vCPUs (AMD EPYC).", "r²SCAN+rVV10 single point of a molecule in our DFT code, with a search for lower electronic states (3 atoms): 13 s on 8 vCPUs (AMD EPYC).", "r²SCAN+rVV10 search for saddles and their ends in our DFT code, with the learned potential PET-MAD choosing the steps, 2 runs (225 atoms): 746 to 867 s each on 16 vCPUs (AMD EPYC).", "rev-vdW-DF2 single point of a molecule in our DFT code, with a search for lower electronic states (3 atoms): 9 s on 8 vCPUs (AMD EPYC).", "RPBE single point of a molecule in our DFT code, with a search for lower electronic states (3 atoms): 5 s on 8 vCPUs (AMD EPYC).", "HSE06-D3(BJ) single point of a molecule in our DFT code, with a search for lower electronic states (3 atoms): 10 s on 8 vCPUs (AMD EPYC).", "ωB97M-V single point of a molecule in our DFT code, with a search for lower electronic states (3 atoms): 30 s on 8 vCPUs (AMD EPYC).", "rev-vdW-DF2 single point in our DFT code, with a search for lower electronic states (222 atoms): 309 s on 16 vCPUs (Intel Xeon).", "RPBE single point in our DFT code, with a search for lower electronic states (222 atoms): 242 s on 16 vCPUs (Intel Xeon).", "HSE06-D3(BJ) single point in our DFT code, with a search for lower electronic states (222 atoms): 683 s on 16 vCPUs (AMD EPYC).", "a run of our DFT code that needed more memory, 2 runs (222 to 225 atoms): 1,869 to 1,978 s each on 16 vCPUs (Intel Xeon).", "ωB97M-V single point in our DFT code, with a search for lower electronic states (222 atoms): 3,701 s on 32 vCPUs (Intel Xeon).", "rev-vdW-DF2 single points on 3 structures in our DFT code, with a search for lower electronic states (225 atoms): 523 s on 16 vCPUs (Intel Xeon).", "RPBE single points on 3 structures in our DFT code, with a search for lower electronic states (225 atoms): 304 s on 16 vCPUs (AMD EPYC).", "HSE06-D3(BJ) single points on 3 structures in our DFT code, with a search for lower electronic states (225 atoms): 6,094 s on 16 vCPUs (AMD EPYC 9755).", "ωB97M-V single points on 3 structures in our DFT code, with a search for lower electronic states (225 atoms): 8,282 s on 32 vCPUs (Intel Xeon).", "r²SCAN+rVV10 force constants by finite differences in our DFT code, 4 runs (222 to 225 atoms): 1,532 to 2,592 s each on 16 vCPUs (AMD EPYC, AMD EPYC 9755, Intel Xeon).", "r²SCAN+rVV10 force constants by finite differences in our DFT code (3 atoms): 33 s on 8 vCPUs (AMD EPYC)."]}